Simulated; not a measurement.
{"formula": "Pd3PtAg3", "space_group": "R-3", "property": "Bader charges", "method": {"name": "r²SCAN, with Bader's analysis of the density", "program": "our DFT code", "known_error": "In our tests on over 100 crystals, our DFT code's and VASP's mean charges of an element differed by 0.01 e in the median, and by about 0.3 e at most, in perchlorates, where our DFT code's match a calculation with all the electrons."}, "notes": ["A Bader charge is not an oxidation state: in a salt it's usually smaller, and in an alloy it also counts how the atoms share the space.", "Our own script averages the atoms' charges, and gives any maximum of the density on a bond between two like atoms of a non-metal or metalloid to those atoms.", "Electrons between the atoms, as in an electride, count as an atom's unless the density has a maximum there.", "The values leave out spin–orbit coupling."], "structure": {"cell": {"a": 7.461, "c": 13.835}, "sites": [["Pd", "18f", 0.0529, 0.238, 0.4161], ["Pt", "6c", 0, 0, 0.2546], ["Ag", "18f", 0.0459, 0.2382, 0.9152]], "relaxed_in": "r²SCAN", "starting_structure": "a calculated one from the Alexandria database"}, "values": {"mean_charges_e": {"Pd": -0.04, "Pt": -0.33, "Ag": 0.15}, "mean_basin_volumes_Å3": {"Pd": 15.7, "Pt": 18.1, "Ag": 15.3}}, "ground_state": {"method": "r²SCAN", "program": "our DFT code", "energy_above_hull_meV_per_atom": 35, "magnetic_order": "none"}, "run_times": {"this_property": ["Our DFT code, r²SCAN single point with Bader charges (14 atoms, 500 k-points): 25 s on 16 vCPUs (Intel Xeon)."]}}